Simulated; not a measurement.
{"formula": "EuAcPd4", "space_group": "F-43m", "property": "orbital make-up of the electronic states", "method": {"name": "r²SCAN, with Löwdin's projections of the states", "program": "our DFT code", "known_error": "In our tests on 61 crystals, our DFT code and VASP agreed within 0.05 eV on a centre and 1 point on a share nine times in ten, but another choice of orbitals often changes a share by 10 to 60% of itself, and typically moves a centre by 0.1 eV, or by 0.3 for an early metal's d and 0.7 for a metal's p."}, "notes": ["Our DFT code projects the states on free atoms' orbitals, made orthogonal by Löwdin's method, and our own script averages over energy, so counts and shares are approximate.", "A shell's centre is the mean energy of the middle 80% of its filled states, over all its element's atoms, and its marks are the means around their 10% and 90% points. Its count includes its share of the bonds, so a formally empty shell has one too.", "Energies are from the Fermi level, and states are counted down to −12 eV, or −17 for Eu 5d and Ac 6d. A shell may have gaps between its marks, so its centre is a mean and needn't be a level. Weight in a distant band can pull a mark far out, and the centre too.", "Densities of states are of both spins, and are converged to about 5%, except beside narrow peaks and in dips. Those at the Fermi level are averaged over about 0.1 eV, so beside a steep edge they take in its tail.", "The rest of the states lies in shells that aren't named, such as most elements' outer s, or in no orbital, as between the atoms. Most metals' empty p shells aren't projected on, so their neighbours' counts and shares take in part of that weight.", "The d shells of Eu and Ac are wide enough to take in part of the neighbours' states, so their weight in the filled states and at the Fermi level can be too high.", "The f shell of Ac is empty in the free atom, so its count is mixed in from other states, and its weight in the filled states and at the Fermi level depends much on the projection.", "These states are calculated without spin–orbit coupling, which would split Eu 4f.", "The remaining notes are on the crystal's structure and ground state.", "r²SCAN puts Eu's filled 4f levels too high, which narrows the gap of a compound of divalent Eu or closes it, and its volume can be 5% too small.", "r²SCAN can choose the wrong magnetic order in a metal."], "caution": "The crystal's structure or ground state is in some doubt; see the notes after the results.", "structure": {"cell": {"a": 7.877}, "sites": [["Eu", "4a", 0, 0, 0], ["Ac", "4c", 0.25, 0.25, 0.25], ["Pd", "16e", 0.6254, 0.6254, 0.6254]], "relaxed_in": "r²SCAN", "starting_structure": "a calculated one from the Open Quantum Materials Database"}, "values": {"filled_shells": {"Eu 5d": {"electrons_per_atom": 1.6, "centre_eV": -2.89, "lower_mark_eV": -8.1, "upper_mark_eV": -0.6}, "Eu 4f": {"electrons_per_atom": 6.9, "centre_eV": -0.34, "lower_mark_eV": -0.5, "upper_mark_eV": -0.3}, "Ac 6d": {"electrons_per_atom": 2.1, "centre_eV": -2.8, "lower_mark_eV": -4.4, "upper_mark_eV": -0.4}, "Ac 5f": {"electrons_per_atom": 0.4, "centre_eV": -2.57, "lower_mark_eV": -4.2, "upper_mark_eV": -0.7}, "Pd 4d": {"electrons_per_atom": 9.3, "centre_eV": -2.89, "lower_mark_eV": -4.3, "upper_mark_eV": -1.4}}, "states_at_the_fermi_level_per_eV_per_atom": 0.65, "mean_states_per_eV_per_atom_in_ranges_from_the_fermi_level": {"−1.5 to 0 eV": 1.31, "−0.3 to 0 eV": 1.4, "0 to 0.3 eV": 0.42, "0 to 1.5 eV": 0.55}, "shares_at_the_fermi_level_percent": {"Pd 4d": 27, "Ac 6d": 17, "Eu 4f": 15, "Eu 5d": 11, "Ac 5f": 2, "the rest": 29}, "states_at_the_fermi_level_per_eV_per_atom_of_its_element": {"Eu 5d": 0.43, "Eu 4f": 0.57, "Ac 6d": 0.66, "Ac 5f": 0.077, "Pd 4d": 0.26}}, "ground_state": {"method": "r²SCAN", "program": "our DFT code", "energy_above_hull_meV_per_atom": 18, "magnetic_order": "ferromagnetic"}, "notes_on_the_results": {"notes": ["Within 1.5 eV of the Fermi level the density of states, per eV and atom and averaged over about 0.1 eV, is highest (5.30) at −0.35 eV. It stays above half of that from −0.47 to −0.23 eV. Within 1.5 eV of the Fermi level it is lowest (0.22) at +0.40 eV.", "The remaining notes are on the crystal's structure and ground state.", "Spin–orbit coupling takes the ground state's density of states at the Fermi level from 0.65 to 0.80 per eV per atom. So large a change may come from a sharp peak, and is then unreliable."]}, "run_times": {"this_property": ["Our DFT code, r²SCAN single point with density of states (6 atoms, 8×8×8 k-mesh, 15×15×15 k-mesh for the density of states, spin-polarised): 49 s on 16 vCPUs (Intel Xeon)."]}}